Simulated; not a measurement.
{"formula": "Na3Cd2Cl7", "space_group": "Cmc2_1", "property": "orbital make-up of the electronic states", "method": {"name": "r²SCAN, with Löwdin's projections of the states", "program": "our DFT code", "known_error": "In our tests on 61 crystals, our DFT code and VASP agreed within 0.05 eV on a centre and 1 point on a share nine times in ten, but another choice of orbitals often changes a share by 10 to 60% of itself, and typically moves a centre by 0.1 eV, or by 0.3 for an early metal's d and 0.7 for a metal's p."}, "notes": ["Our DFT code projects the states on free atoms' orbitals, made orthogonal by Löwdin's method, and our own script averages over energy, so counts and shares are approximate.", "A shell's centre is the mean energy of the middle 80% of its filled states, over all its element's atoms, and its marks are the means around their 10% and 90% points. Its count includes its share of the bonds, so a formally empty shell has one too.", "In our tests against measurement (in arXiv:1505.05245 and arXiv:2007.11150), r²SCAN put the d states of Zn and Cd 1.6 to 3.2 eV too high.", "Energies are from the valence-band top, and states are counted down to −17 eV. A shell may have gaps between its marks, so its centre is a mean and needn't be a level. Weight in a distant band can pull a mark far out, and the centre too.", "The shares of the highest filled and the lowest empty state are means over any states that are degenerate with them. Those within 0.3 eV can differ, since a flatter band nearby can outweigh that state.", "The remaining notes are on the crystal's structure and ground state.", "The gap of a halide in r²SCAN is typically 25 to 35% too narrow, by our tests."], "caution": "Some of these results are doubtful; see the notes after them.", "structure": {"cell": {"a": 23.464, "b": 6.773, "c": 7.24}, "sites": [["Na", "4a", 0, 0.2245, 0], ["Na", "8b", 0.1918, 0.2501, 0.1828], ["Cd", "8b", 0.1049, 0.2477, 0.5897], ["Cl", "4a", 0, 0.385, 0.6381], ["Cl", "8b", 0.0752, 0.0728, 0.2715], ["Cl", "8b", 0.1337, 0.4353, 0.8953], ["Cl", "8b", 0.2068, 0.1196, 0.54]], "relaxed_in": "r²SCAN", "starting_structure": "a calculated one from the Alexandria database"}, "values": {"filled_shells": {"Cd 4d": {"electrons_per_atom": 10.0, "centre_eV": -6.43, "lower_mark_eV": -6.7, "upper_mark_eV": -6.0}, "Cl 3p": {"electrons_per_atom": 5.7, "centre_eV": -1.13, "lower_mark_eV": -2.7, "upper_mark_eV": -0.3}}, "shares_within_0.3_eV_of_the_valence_band_top_percent": {"Cl 3p": 95, "Cd 4d": 4, "the rest": 1}, "shares_within_0.3_eV_of_the_conduction_band_bottom_percent": {"Cl 3p": 16, "the rest": 84}, "shares_of_the_highest_filled_state_percent": {"Cl 3p": 92, "Cd 4d": 8}, "shares_of_the_lowest_empty_state_percent": {"Cl 3p": 13, "the rest": 87}}, "ground_state": {"method": "r²SCAN", "program": "our DFT code", "energy_above_hull_meV_per_atom": 21, "magnetic_order": "none"}, "notes_on_the_results": {"notes": ["The rest of the states lies in shells that aren't named, such as most elements' outer s, or in no orbital, as between the atoms. At the conduction-band bottom it is so large that the named shells are a poor description. Most metals' empty p shells aren't projected on, so their neighbours' counts and shares take in part of that weight."]}, "run_times": {"this_property": ["Our DFT code, r²SCAN single point with density of states (24 atoms, 4×4×4 k-mesh, 648-point k-mesh for the density of states): 3.1 min on 16 vCPUs (Intel Xeon)."]}}